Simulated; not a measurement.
{"formula": "CdCN2", "space_group": "R-3m", "property": "lattice thermal conductivity", "of": {"temperature_K": 600}, "method": {"name": "the phonons' Boltzmann equation with three-phonon, four-phonon and isotope scattering, and wave-like tunnelling between branches, on forces from r²SCAN", "program": "The DFT code, phono3py 4.13 and FourPhonon 1.3, with our own scripts for the force constants", "known_error": "In our tests near 300 K, some in PBEsol, crystals that were too anharmonic for this method or had imaginary modes came out at 0.3 to 4 times the measured value."}, "notes": ["Wavevectors q are in the reciprocal axes of the conventional cell.", "The remaining notes are on the crystal's structure and ground state.", "The gap in r²SCAN is typically 20 to 30% too narrow, by our tests."], "caution": "Some of these results are doubtful; see the notes after them.", "values": {"conductivity_W_per_m_K": null}, "structure": {"cell": {"a": 3.547, "c": 14.549}, "sites": [["Cd", "3a", 0, 0, 0], ["C", "3b", 0, 0, 0.5], ["N", "6c", 0, 0, 0.4156]], "relaxed_in": "r²SCAN", "starting_structure": "a measured one from the Crystallography Open Database"}, "ground_state": {"method": "r²SCAN", "program": "dft", "energy_above_hull_meV_per_atom": 0, "magnetic_order": "none"}, "notes_on_the_results": {"notes": ["The conductivity isn't settled, since at 600 K the calculated widths of its phonons are on average 13.0% of their frequencies, and we trust this perturbation theory only up to 8%. The fitted force constants give no imaginary phonon.", "The solution itself came to 3.35 W/(m K), as a mean over directions. That and the figures below may be far off, and count as no values. In our tests, crystals that were too anharmonic mostly came out at 0.4 to 0.9 times their measured conductivities, but CuI at 4 times. The force constants were fitted to the forces in 108 randomly displaced supercells, with Born charges found by perturbation theory with r²SCAN.", "By direction, the solution came to 2.41 W/(m K) in the plane of a and b, and 5.24 along c.", "The heat capacity is 2.64 MJ/(m³ K). In displacements as large as classical thermal motion's, the cubic forces are 25% of the harmonic ones. The strongest bonds set that figure, which says little of a loosely held atom. Over all the modes, most of which carry little heat, the phonons' widths are on average 13.0% of their frequencies. Four-phonon collisions make 35% of the scattering of those that carry the heat.", "Half of the heat is carried by phonons below 62 cm⁻¹, and nine tenths below 211, in a spectrum that reaches 2215 and whose widest gap runs from 1315 to 1969. Half is carried by free paths of over 10 nm, in modes that hold 1.3% of the heat capacity. Half is carried by phonons that are faster than 3.0 km/s, and half by those that live longer than 3.2 ps. These medians follow whichever modes still carry the heat, so more scattering can raise them. Those figures are of the mean over directions. In the worst one, half of the heat is carried by modes that hold 1.2% of the heat capacity, and the carriers' velocities have a median component that way of 2.0 km/s, and their lifetimes a median of 2.3 ps. In the best, those are 0.37%, 3.0 km/s and 4.7 ps.", "By frequency, in steps of 50 cm⁻¹ from zero, the shares of the heat are 40, 34, 11, 4, 5 and 3%, with 3% above 300. By branch, counted from the lowest at each wavevector, the first 6 carry 22, 28, 36, 2, 6 and 2%, and the other 6 together 5%.", "These are the 8 modes with the largest shares of the heat on this mesh of 4,335 wavevectors, each with its number of equivalent wavevectors, its frequency, speed and lifetime, and their joint share: branch 3 at q = (1/17, 0, 0), ×6, 32 cm⁻¹, 5.0 km/s, 22 ps, 4.7%; branch 3 at q = (0, 0, 1/5), ×2, 33 cm⁻¹, 7.2 km/s, 36 ps, 3.7%; branch 3 at q = (1/17, 0, 1/5), ×6, 42 cm⁻¹, 5.4 km/s, 17 ps, 3.4%; branch 3 at q = (0, 1/17, 1/5), ×6, 40 cm⁻¹, 5.4 km/s, 13 ps, 2.6%; branch 1 at q = (0, 2/17, 1/5), ×6, 32 cm⁻¹, 4.3 km/s, 17 ps, 1.7%; branch 2 at q = (1/17, 1/17, 1/5), ×12, 31 cm⁻¹, 2.8 km/s, 18 ps, 1.6%; branch 2 at q = (1/17, 0, 1/5), ×6, 23 cm⁻¹, 3.2 km/s, 22 ps, 1.6%; branch 2 at q = (0, 1/17, 1/5), ×6, 25 cm⁻¹, 3.2 km/s, 20 ps, 1.4%. The modes nearest Γ also stand for the longer waves that the mesh misses, so their shares, and those of the lowest frequencies, depend on the mesh. The four-phonon rates are sampled at random, so the lifetime and share of a mode that is scattered mostly that way can be far off.", "It would be the same with one isotope of each element, and the same by relaxation times. Tunnelling between modes gives 25% of it, or 0.85 W/(m K), which is left out of the shares of the heat above. Tunnelling isn't calculated again for any figure in grains, with one isotope or without four-phonon scattering. Our own correction for the longest sound waves, which phono3py's mesh samples poorly, gives 7% of the conductivity. In grains of 100 nm, whose walls scatter every phonon, it is 2.85 W/(m K), or 85% as much. No value is given without four-phonon scattering, since it came out over three times as high or unphysical, as can happen where a mode has almost no three-phonon decay on the mesh.", "At 600 K its phonons are strongly damped. Heat then also shifts their frequencies, which is left out, and can change the value by a third or more.", "A separate calculation of its harmonic spectrum, by frozen waves, found no imaginary mode at its own wavevectors."]}, "run_times": {"this_property": ["Drawing of randomly displaced supercells: 1 s on 4 vCPUs (AMD EPYC).", "r²SCAN single point, 112 runs: from 4 s (16 atoms, 2×2×2 k-mesh) to 37 s (32 atoms, 18 k-points) on 4 vCPUs, summing to 16 min.", "r²SCAN DFPT permittivity and Born charges with their ground state (4 atoms, 320 k-points, 320-point k-mesh for the density and further k-points of its own for the field's response): 9 s on 4 vCPUs (AMD EPYC).", "phono3py and FourPhonon, phonon Boltzmann transport with three-phonon scattering and randomly sampled four-phonon processes, after a fit of force constants to given forces (4 atoms, 4,335 three-phonon q-points): 5.2 min on 16 vCPUs (Intel Xeon).", "Together these used 2.5 vCPU-hours."]}}